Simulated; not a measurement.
{"formula": "Ag3In3SnS8", "space_group": "R-3m", "property": "spin–orbit splittings at the band edges", "method": {"name": "r²SCAN with spin–orbit coupling", "program": "dft", "known_error": "In our tests on 11 semiconductors with no atom heavier than tellurium, r²SCAN's split-off energies were typically 5% under the measured ones (in Carrier and Wei, arXiv:cond-mat/0403409), while its gaps are usually too narrow, and its spin splittings have had only one test against measurement (Sakano et al., arXiv:1205.3005)."}, "notes": ["The bands, and so the gap, were made self-consistent with spin–orbit coupling, with no atom moved.", "The crystal has an inversion, which with time reversal keeps every level twofold, so no band's spins are split.", "The remaining notes are on the crystal's structure and ground state.", "r²SCAN puts Cu's and Ag's filled d levels too high, so such a compound's gap is typically 0.6 to 1.1 eV too narrow, and can close."], "structure": {"cell": {"a": 7.538, "c": 19.303}, "sites": [["Ag", "9d", 0.5, 0, 0.5], ["In", "9e", 0.5, 0, 0], ["Sn", "3a", 0, 0, 0], ["S", "6c", 0, 0, 0.2581], ["S", "18h", 0.1612, 0.8388, 0.077]], "relaxed_in": "r²SCAN", "starting_structure": "a calculated one from the Alexandria database"}, "values": {"r²SCAN_gap_without_the_coupling_eV": 0.46, "r²SCAN_gap_with_the_coupling_eV": 0.45, "valence_top_at": "Γ", "conduction_bottom_at": "Γ", "valence_spin_splitting_meV": 0, "valence_spin_splitting_coefficient_α_eV_Å": 0, "conduction_spin_splitting_meV": 0, "conduction_spin_splitting_coefficient_α_eV_Å": 0}, "ground_state": {"method": "r²SCAN", "program": "dft", "energy_above_hull_meV_per_atom": 35, "magnetic_order": "none"}, "notes_on_the_results": {"notes": ["Without the coupling, neither edge is a threefold level that lies clear of the other bands, so no split-off energy is given."]}, "run_times": {"this_property": ["r²SCAN+SOC single point with band energies (15 atoms, 4×4×4 k-mesh, with a search for the band edges over many further k-points): 13 s on 16 vCPUs (AMD EPYC)."]}}